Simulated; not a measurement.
{"formula": "V2MoO8", "space_group": "Cmm2", "property": "Seebeck coefficient against doping and temperature", "of": {"carriers": "electrons"}, "method": {"name": "Boltzmann equation at a constant relaxation time, on r²SCAN's bands with spin–orbit coupling and without rVV10", "program": "The DFT code and BoltzTraP2 26.3.1", "known_error": "In our only tests with gaps over 1 eV in r²SCAN, on three oxides and TiCoSb, whose gaps reach 2.2 eV, it fell short of all 14 measured coefficients, typically by a third. Our checks add no k-points between the lines that a note describes, so a value can occasionally be off by several times what they show, above all where many bands cross near an edge, as in a supercell."}, "notes": ["Each mass is that of one parabolic band with as many electrons and the same conductivity or Seebeck coefficient. Those are of the electrons alone, and count the undoped crystal's own among them.", "While one sign of carrier conducts, the coefficient depends on how the relaxation time changes with energy, and not on its length. The second set of values has scattering in proportion to the density of states, which in doped crystals missed measurements by more, nearly always falling short, and sometimes had the wrong sign.", "The highest power factor is sought among the dopings of 10¹⁷ to 10²¹ per cm³ that give the coefficient the carriers' own sign, and leave the Fermi level within 0.5 eV of the gap.", "Doping only moves the Fermi level in the static crystal's bands, which is crude at 10²¹ per cm³. Phonon drag and polarons are left out, and whether the crystal can be so doped or so heated isn't calculated.", "The remaining notes are on the crystal's structure and ground state.", "A real form can lie above another if it is made at high pressure or temperature. DFT can also misrank two forms, as r²SCAN puts rutile above anatase, and hcp Co above bcc.", "The gap in r²SCAN+rVV10 is typically 20 to 30% too narrow, by our tests."], "caution": "Some of these results are doubtful; see the notes after them.", "structure": {"cell": {"a": 3.641, "b": 19.144, "c": 4.062}, "sites": [["V", "4e", 0, 0.1878, 0], ["Mo", "2a", 0, 0, 0.0238], ["O", "2a", 0, 0, 0.6062], ["O", "2b", 0, 0.5, 0.1215], ["O", "4e", 0, 0.0978, 0.0993], ["O", "4e", 0, 0.1869, 0.6101], ["O", "4e", 0, 0.291, 0.0839]], "relaxed_in": "r²SCAN+rVV10", "starting_structure": "a calculated one from the Materials Project"}, "values": {"net_doping_per_cm3": [1e+18, 1e+19, 1e+20, 1e+21], "seebeck_coefficient_microvolt_per_K": {"300 K": [-566, -370, -189, -73], "600 K": [-677, -479, -286, -119], "900 K": [-590, -528, -333, -146]}, "seebeck_coefficient_with_scattering_by_density_of_states_microvolt_per_K": {"300 K": [-494, -298, -117, -47], "600 K": [-609, -412, -224, -112], "900 K": [-617, -493, -302, -154]}, "seebeck_coefficient_by_axis_microvolt_per_K": {"a": {"300 K": [-576, -380, -200, -79], "600 K": [-690, -492, -298, -125], "900 K": [-687, -538, -342, -151]}, "b": {"300 K": [-519, -322, -128, 89], "600 K": [-580, -382, -182, 28], "900 K": [-577, -421, -223, -30]}, "c": {"300 K": [-548, -351, -166, -9], "600 K": [-623, -425, -228, -30], "900 K": [268, -430, -257, -48]}}, "conductivity_over_relaxation_time_1e18_per_ohm_m_s": {"300 K": [0.022, 0.22, 2.1, 15], "600 K": [0.017, 0.17, 1.7, 14], "900 K": [0.018, 0.15, 1.5, 13]}, "conductivity_over_relaxation_time_by_axis_1e18_per_ohm_m_s": {"a": {"300 K": [0.052, 0.52, 5.0, 41], "600 K": [0.045, 0.45, 4.4, 40], "900 K": [0.047, 0.41, 4.1, 38]}, "b": {"300 K": [0.0091, 0.089, 0.73, 0.9], "600 K": [0.004, 0.039, 0.34, 0.87], "900 K": [0.0024, 0.021, 0.19, 0.75]}, "c": {"300 K": [0.0053, 0.052, 0.47, 2.0], "600 K": [0.0031, 0.031, 0.29, 1.5], "900 K": [0.0053, 0.021, 0.19, 1.1]}}, "undoped_seebeck_coefficient_microvolt_per_K": {"600 K": -155, "900 K": -81}, "undoped_seebeck_coefficient_with_scattering_by_density_of_states_microvolt_per_K": {"600 K": -535, "900 K": -324}, "undoped_seebeck_coefficient_by_axis_microvolt_per_K": {"a": {"600 K": -697, "900 K": -504}, "b": {"600 K": -815, "900 K": -438}, "c": {"600 K": 958, "900 K": 745}}, "undoped_conductivity_over_relaxation_time_1e18_per_ohm_m_s": {"600 K": 0.00014, "900 K": 0.0098}, "undoped_conductivity_over_relaxation_time_by_axis_1e18_per_ohm_m_s": {"a": {"600 K": 0.00026, "900 K": 0.019}, "b": {"600 K": 2e-05, "900 K": 0.00093}, "c": {"600 K": 0.00014, "900 K": 0.0099}}, "undoped_carriers_of_each_sign_per_cm3": {"600 K": 4600000000000000.0, "900 K": 3.6e+17}, "fermi_level_above_the_conduction_band_bottom_eV": {"300 K": [-0.1, -0.04, 0.03, 0.15], "600 K": [-0.28, -0.16, -0.03, 0.14], "900 K": [-0.46, -0.29, -0.11, 0.11]}, "conductivity_mass_in_electron_masses": {"300 K": [1.3, 1.3, 1.4, 1.9], "600 K": [1.6, 1.6, 1.7, 2.0], "900 K": [1.9, 1.9, 1.9, 2.1]}, "seebeck_mass_in_electron_masses": {"300 K": [1.8, 1.8, 1.9, 2.5], "600 K": [2.1, 2.1, 2.1, 2.2], "900 K": [2.1, 2.1, 2.1, 2.0]}, "highest_power_factor_over_relaxation_time_1e10_W_per_m_K2_s": {"300 K": 8.3, "600 K": 21, "900 K": 29}, "doping_at_that_power_factor_per_cm3": {"300 K": 4e+20, "600 K": 6e+20, "900 K": 7e+20}, "seebeck_coefficient_at_that_power_factor_microvolt_per_K": {"300 K": -110, "600 K": -152, "900 K": -171}, "gap_of_these_bands_eV": 1.16}, "ground_state": {"method": "r²SCAN+rVV10", "program": "dft", "energy_above_hull_meV_per_atom": 44, "magnetic_order": "none"}, "notes_on_the_results": {"notes": ["The undoped crystal's own electrons and holes change the coefficient by 10 μV/K or more up to 10¹⁸ per cm³ at 900 K, and the second set's often at heavier doping and lower temperature too. Those values hang on the gap, and on giving electrons and holes the same relaxation time. r²SCAN usually makes a gap too narrow. HSE06 gives these bands a gap of 2.12 eV.", "The bands have a gap of 1.16 eV, against a gap of 1.16 eV without spin–orbit coupling.", "Within 0.3 eV of their bottom, the conduction bands have minima at Γ (one valley).", "The sums count the calculated bands' states within 1.2 eV of the band edges, with BoltzTraP2's limit on the Fermi function's argument (fd._FD_XMAX) set to 60. For the second set, our script finds the mean squared velocity at each energy in bins of 0.005 meV, on up to eight randomly shifted k-meshes.", "BoltzTraP2 interpolated the bands from 345 k-points that symmetry leaves distinct, and misses further points near the edges by about 1 meV. The crystal's lattice planes lie up to 9.6 Å apart, so each k-point near a band edge was put on a line of 16 across the zone, at right angles to those planes. As a check, the sums were repeated with lines of half as many, and with a Fourier series that is smoother from one line to the next, each time with other random shifts. That changes the given tables of Seebeck coefficients and conductivities by 1% or less, with a coefficient's size taken as at least 86 μV/K and at most 500.", "The undoped values hang on the gap, and the coefficient above all on the assumption that electrons and holes have the same relaxation time. At 600 K they hold only for a perfect crystal, since a real one's defects can outnumber so few carriers. At 300 K so few carriers cross the gap that they aren't given.", "The values without an axis are for grains of all orientations side by side. It can conduct under 5% as well along b and along c as it does at best, so the coefficient there is of little use, and a few carriers of the other sign can set it.", "The remaining notes are on the crystal's structure and ground state.", "Another structure of this formula, one from the Materials Project in space group Cm, lies 17 meV per atom below the crystal."]}, "run_times": {"this_property": ["r²SCAN single point (11 atoms, 80 k-points): 5 s on 4 vCPUs (Intel Xeon 6975P-C).", "r²SCAN single point (11 atoms, 320 k-points): 5 s on 16 vCPUs (AMD EPYC).", "r²SCAN single point with band energies, 3 runs (11 atoms, 80 k-points): from 8 s (bands at 13 k-points) to 12 s (bands at 96 k-points) on 4 vCPUs, summing to 31 s.", "r²SCAN+SOC single point with band energies, 2 runs (11 atoms, 80 k-points): 17 s (bands at 105 k-points) and 18 s (bands at 65 k-points) on 16 vCPUs (AMD EPYC).", "r²SCAN+SOC single point with band energies (11 atoms, 80 k-points, bands at 221 k-points): 3.6 min on 4 vCPUs (Intel Xeon).", "BoltzTraP2, band interpolation and Boltzmann transport, 3 runs (11 atoms, 16 bands): from 18 s (185 irreducible k-points) to 31 s (345 irreducible k-points) on 4 vCPUs (AMD EPYC), summing to 69 s.", "BoltzTraP2, band interpolation and search for valleys (11 atoms, 16 bands, 130 irreducible k-points): 5 s on 4 vCPUs (AMD EPYC).", "Together these used 32 vCPU-minutes."]}}